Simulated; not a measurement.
{"formula": "Ca2VIr3", "space_group": "P6_3/mmc", "property": "electron–phonon coupling and superconductivity", "method": {"name": "An attempt at harmonic phonons and their coupling to the electrons by linear response in PBEsol, with spin–orbit coupling, and then at the isotropic Eliashberg equations, with an assumed μ* of 0.13, the conventional value (arXiv:cond-mat/9604124), which we take at the phonons' root mean square energy", "program": "dft"}, "notes": ["Spin fluctuations are left out, and if they are strong here they would lower the transition, or remove it.", "The second relaxation has no spin–orbit coupling.", "It's in PBEsol since we don't run r²SCAN's linear response with spin–orbit coupling."], "caution": "Some of these results are doubtful; see the notes after them.", "structure": {"cell": {"a": 5.537, "c": 7.915}, "sites": [["Ca", "4f", "1/3", "2/3", 0.0687], ["V", "2a", 0, 0, 0], ["Ir", "6h", 0.8303, 0.6606, 0.25]], "relaxed_in": "r²SCAN", "starting_structure": "a guess, made by putting other elements into another crystal's structure, and relaxing or resizing it with learned potentials"}, "values": {"electron_phonon_coupling_lambda": null, "superconducting_temperature_K": null}, "ground_state": {"method": "r²SCAN", "program": "dft", "energy_above_hull_meV_per_atom": 0, "magnetic_order": "none"}, "notes_on_the_results": {"notes": ["No value is given. Its Fermi surface has features that are too fine for the mesh. There were 2 runs, in which the phonons' mesh, the k-points and the Fermi surface's mesh stood for supercells of the following widths. At 16, 32 and 95 Å, the Fermi surface wasn't well resolved, and λ was 0.47. At 16, 32 and 126 Å, the same happened. No larger mesh was tried, by our limits on a calculation's memory and time.", "The run's numbers follow all the same. They may be far off.", "The DFT code relaxed the crystal again in PBEsol, where its volume is 2.0% smaller. Linear response gave its harmonic phonons and their coupling to the electrons, with spin–orbit coupling, on a mesh that stands for a supercell 16 Å wide. The electrons' smearing of 0.4 eV, with which the phonons were calculated, can hide a weak charge-density wave. For the sums over the Fermi surface, the phonons and their coupling were interpolated onto a much denser mesh.", "Coupling: λ = 0.47, with 0.67 states per eV per atom at PBEsol's Fermi level. The phonons that couple have a logarithmic mean of 15.8 meV and a root mean square of 18.1 meV, so λ⟨ω²⟩ = 154 meV². That product goes inversely as the mass of the atoms that move, so it weighs light atoms most, and compares the strength of scattering only between crystals of like masses. The highest phonon is 35.1 meV.", "Phonons under 15.2 meV give half of λ. By wavevector, the 41% of the zone that couples most strongly gives half. The three lowest of the 36 branches give 11%. By the atoms that move, Ca gives 0.10, V gives 0.08 and Ir gives 0.29.", "Transition: the isotropic Eliashberg equations give 0.83 K with an assumed repulsion of μ* = 0.13 at the phonons' root mean square energy, 1.5 K with 0.10 and 0.38 K with 0.16. McMillan's formula gives 0.94 K, and Allen and Dynes's 0.95 K.", "The anisotropic equations, which let the gap vary over the Fermi surface as it can in a clean crystal, and follow the density of states away from the Fermi level, give 0.97 K. At a quarter of that temperature, the middle 90% of the states at the Fermi level have gaps of 0.111 to 0.180 meV, a spread of 48% of their mean. With a transition under 1 K, that spread is unsure, and isn't among the values.", "The coupling makes the electrons 1 + λ = 1.47 times as heavy, and with that their heat capacity over the temperature is γ = 14.00 mJ/(mol K²) per formula unit. The bands alone give a plasma energy of E = 2.8 eV and a Fermi speed of v = 0.28 × 10⁶ m/s, in the mean over directions. Without defects, the London penetration depth is then ħc√(1 + λ)/E = 85 nm. Mitrović's fit gives a superconducting gap of Δ = 0.126 meV for the isotropic transition, and so a coherence length of ħv/(πΔ(1 + λ)) = 314 nm.", "With an eighth of the points on the mesh for the Fermi surface, λ comes out within 1%, and the transition within 0.1 K. The density of states on the mesh for the Fermi surface is 11% above the converged one, so λ is probably about as much too high. The figure that is given for the states at the Fermi level is the converged one, and not the mesh's. These numbers are from the run at 16, 32 and 126 Å. At q = (0.5, 0, 0) and q = (0.5, 0, 0.5) in the reciprocal axes of the cell that is given, where a distortion would double the primitive cell, the phonons are merely interpolated, so an instability there could be missed."], "on_the_method": {"known_error": "In our tests on 11 heavy superconductors it gave 0.4 to 3.4 times the measured transition temperatures, and typically 0.8 times. Those runs had passed the checks that this one failed."}}, "run_times": {"this_property": ["PBEsol single point, 2 runs (12 atoms): 5 s (48 k-points) and 12 s (567 k-points) on 4 vCPUs (Intel Xeon).", "PBEsol relaxation (12 atoms, 245 k-points, 7 steps): 18 s on 4 vCPUs (Intel Xeon).", "PBEsol+SOC DFPT electron–phonon coupling with its ground state, Boltzmann resistivity and Eliashberg equations, 2 runs (12 atoms, 144 k-points, 18-point q-mesh): 36 min (3,888-point fine k- and q-mesh) and 47 min (9,216-point fine k- and q-mesh) on 60 vCPUs (Intel Xeon).", "Together these used 84 vCPU-hours."]}}